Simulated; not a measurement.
{"formula": "YCu2Al", "space_group": "R-3m", "property": "optical response and colour of a metal", "method": {"name": "r²SCAN", "program": "dft", "known_error": "In our tests on 21 metals, its reflectance near 633 nm missed the measured one by 4 percentage points in the median, but by 19 to 28 in copper, TiN and AuAl₂, and in an earlier test by 38 in VN."}, "notes": ["The spectrum is that of independent particles, without local fields or spin–orbit coupling. The free electrons' damping isn't calculated, but taken as 0.1 eV. The transitions between bands are smeared by 0.1 eV, and their lifetimes, which would smooth peaks and dips, are left out.", "A reflectance is a flat surface's at normal incidence, and the colour is that of its mirror reflection in daylight. They and ε are means over polarisations. The film is free-standing and has that mean ε, and the sunlight is AM1.5G. The sphere is far smaller than the wavelength, and a value for a range is a mean over photon energy. The dip is the lowest clear local minimum from 390 to 750 nm, and its place is only rough.", "r²SCAN puts the filled d bands of Cu too high, so any transitions from them begin too low, in a true metal by some tenths of an eV.", "The lowest plasmon is taken as the first energy at which ε₁ rises through zero with an ε₂ under 2, or under 5 if that zero is sharp. The strongest peak of energy loss can lie far higher. Over 8 eV ε₁ often grazes zero, so the plasmon can be many eV wide, and another zero could have counted. Its energy hasn't been tested against measurement."], "values": {"unscreened_plasma_energy_of_free_electrons_eV": 5.15, "least_unscreened_plasma_energy_over_polarisations_eV": 3.75, "polarisation_of_plasmon_and_onset": "across c", "lowest_plasmon_eV": 13.85, "interband_onset_eV": null, "reflectance_percent": {"450 nm": 45, "550 nm": 57, "633 nm": 59, "650 nm": 60}, "permittivity_at_633_nm": {"ε1": -6.5, "ε2": 13}, "dip_in_reflectance": {"wavelength_nm": 390, "reflectance_percent": 32}, "interband_ε2": {"0.5 eV": 62, "0.75 eV": 47, "1 eV": 44, "1.25 eV": 21, "1.5 eV": 15, "2 eV": 13, "3 eV": 5.9, "5 eV": 8.3}, "plasmonic_quality_−ε1/ε2_at_633_nm": 0.49, "colour_CIELAB": {"L*": 80, "a*": -4, "b*": 11, "C*": 12}, "sunlight_absorbed_by_an_opaque_piece_percent": 35, "daylight_through_a_10_nm_film_percent": 35, "width_of_hyperbolic_range_eV": 0.0, "absorption_of_a_small_sphere_in_water_um2_per_um3": {"400 to 700 nm": 28, "700 to 1350 nm": 5.3}, "mean_interband_ε2_from_800_to_2500_nm": 37}, "structure": {"cell": {"a": 4.264, "c": 13.31}, "sites": [["Y", "3a", 0, 0, 0], ["Cu", "6c", 0, 0, 0.2081], ["Al", "3b", 0, 0, 0.5]], "relaxed_in": "r²SCAN", "starting_structure": "a calculated one from the Alexandria database"}, "ground_state": {"method": "r²SCAN", "program": "dft", "energy_above_hull_meV_per_atom": 34, "magnetic_order": "none"}, "notes_on_the_results": {"notes": ["The free electrons' plasma energy is 5.15 eV (5.7 across c and 3.7 along c). The plasmon is given for light polarised across c, where the crystal conducts best. That polarisation's ε₁ first rises through zero at 2.88 eV, but with an ε₂ of 5.3 that is too damped to count as a plasmon. The lowest zero that is sharp, or has little loss, is the plasmon at 13.85 eV.", "Up to 8 eV, the mean ε₂ of the transitions between bands has a local peak of 10 at 4.6 eV. For light polarised across c, the ε₂ of the transitions between bands is already over 1 at 0.3 eV, the lowest energy that is looked at, so no onset is given. A clear window, in which it stays under 1 just above the plasmon, is looked for only where the plasmon lies under 5 eV.", "At 633 nm, depending on the polarisation, it reflects 58% across c and 61% along c, a contrast of 2 points by the unrounded values.", "Between 0.5 and 5 eV, a small sphere of it in water absorbs with its most prominent peak at 2.79 eV, where its cross-section for each volume is 41 μm² per μm³ and ε is −0.94 + 5.5i for the polarisation that absorbs most. By 5 eV that cross-section has risen further, to 65. The sphere's plasmon needs ε₁ near −3.5 and a small ε₂.", "From 2.89 eV to 4.60 eV, ε₁ is negative for one polarisation and positive for another, and that is the widest of several such stretches. But to count as hyperbolic it has to be larger in size than ε₂ in both, and no such range is 0.05 eV wide. Within that stretch it comes nearest at 3.04 eV, where ε is 1.7 + 5.4i across c and −2.4 + 7.5i along c.", "The remaining notes are on the crystal's structure and ground state.", "Another structure of this formula, one from Alexandria in space group P6_3/mmc, lies 17 meV per atom below the crystal."]}, "run_times": {"this_property": ["r²SCAN single point with independent-particle optics (4 atoms, 800 k-points, 54 bands, k·p interpolation between the k-points): 53 s on 4 vCPUs (Intel Xeon)."]}}